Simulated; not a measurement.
{"series": "Single impacts of Ar on TiN(111), with a full layer of NH in the places of the next N, along the normal, aimed at point 1 of an evenly scattered sequence", "what_changes": "the impact's energy", "about": "These values are gathered from the members' own records, and the series may have further members that aren't given here. A pair of members is compared in the methods that have both. The methods disagree on it if two put it in opposite orders, each by more than any stated margin, and it's otherwise too close to tell if one is within that margin. Signs are counted likewise. A percentage is null where the mean size is within the margin. Agreement between methods doesn't show that they're right.", "quantities": [{"quantity": "the share of its energy that the projectile takes away, in %", "methods_and_checks": ["Each value is from one trajectory of a neutral atom into a slab at rest, by Born–Oppenheimer dynamics in VASP in the functional that is named. It hasn't been checked against measurements. The periodic cells are small, which can change what leaves and the damage. Such cells were tested against much larger ones with Ar, on a learned potential. Where either cell lost an atom off its top, both lost as many in about 70%. The counts of broken bonds differed by 28% of their mean. Bonds are judged by distance."], "members": [{"member": "25 eV", "note": "In r²SCAN: The Ar is reflected, and keeps 3.77 eV (15.1% of its energy). Nothing else leaves within 237 fs. No bond is left broken or new.", "r²SCAN": 15.1}, {"member": "50 eV", "note": "In r²SCAN: The Ar is reflected, and keeps 6.92 eV (13.8% of its energy). Nothing else leaves within 349 fs. No bond is left broken or new.", "r²SCAN": 13.8}]}, {"quantity": "the projectile's greatest depth beneath the host's highest atom, in Å", "methods_and_checks": ["Each value is from one trajectory of a neutral atom into a slab at rest, by Born–Oppenheimer dynamics in VASP in the functional that is named. It hasn't been checked against measurements."], "members": [{"member": "25 eV", "r²SCAN": -0.18}, {"member": "50 eV", "r²SCAN": 0.52}]}, {"quantity": "the greatest kinetic energy of any of the slab's atoms, in eV", "methods_and_checks": ["Each value is from one trajectory of a neutral atom into a slab at rest, by Born–Oppenheimer dynamics in VASP in the functional that is named. It hasn't been checked against measurements."], "members": [{"member": "25 eV", "r²SCAN": 5.09}, {"member": "50 eV", "r²SCAN": 15.76}]}, {"quantity": "the potential energy at the step with the greatest force on the projectile, in eV", "methods_and_checks": ["Single points in VASP on structures from one r²SCAN trajectory for each member, counted from the slab at rest and the projectile far away. All the methods share those structures, and what an impact leaves is partly chance, so their agreement doesn't make a jump between members a trend. No such energy has been checked against a measurement."], "members": [{"member": "25 eV", "r²SCAN": 16.96, "r²SCAN+rVV10": 16.71, "PBEsol": 15.71, "RPBE": 17.77}, {"member": "50 eV", "r²SCAN": 27.51, "r²SCAN+rVV10": 27.27, "PBEsol": 25.73, "RPBE": 28.17}], "agreement": {"margin": 0.2, "all methods": {"on_each_member's_sign": {"agree": 2, "disagree": 0}, "on_each_pair's_order": {"agree": 1, "disagree": 0}}, "r²SCAN+rVV10 against r²SCAN": {"on_each_member's_sign": {"agree": 2, "disagree": 0}, "on_each_pair's_order": {"agree": 1, "disagree": 0}, "mean_difference": -0.245, "mean_absolute_difference_as_percent_of_the_mean_size": 1.1, "mean_absolute_difference_in_changes_between_members_as_percent_of_their_mean_size": 0.1}, "PBEsol against r²SCAN": {"on_each_member's_sign": {"agree": 2, "disagree": 0}, "on_each_pair's_order": {"agree": 1, "disagree": 0}, "mean_difference": -1.52, "mean_absolute_difference_as_percent_of_the_mean_size": 6.8, "mean_absolute_difference_in_changes_between_members_as_percent_of_their_mean_size": 5.0}, "RPBE against r²SCAN": {"on_each_member's_sign": {"agree": 2, "disagree": 0}, "on_each_pair's_order": {"agree": 1, "disagree": 0}, "mean_difference": 0.735, "mean_absolute_difference_as_percent_of_the_mean_size": 3.3, "mean_absolute_difference_in_changes_between_members_as_percent_of_their_mean_size": 1.4}}}]}